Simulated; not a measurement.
{"formula": "LiZnNiF6", "space_group": "P4_2nm", "property": "band gap", "method": {"name": "HSE06, without phonons or spin–orbit coupling", "program": "dft", "known_error": "In our tests on 44 magnetic insulators of 3d metals, HSE06 missed the measured gap, mostly an edge of absorption, by 0.7 eV on average, and was usually too wide."}, "notes": ["The least direct gap is taken within one spin.", "HSE06's band edges were sought on its k-mesh, at points where the ground state's bands lie at or near their edges, and where its own levels pointed to a narrower gap. So a place that symmetry doesn't fix is usually taken from those bands, and is only rough.", "Excitations within a partly filled d shell can absorb light far below this gap.", "Coordinates of k are in the reciprocal axes of the conventional cell.", "The remaining notes are on the crystal's structure and ground state.", "r²SCAN+U can choose the wrong magnetic order, or give one to a crystal that really has none."], "caution": "The crystal's structure or ground state is in some doubt; see the notes after the results.", "values": {"band_gap_eV": 2.61, "gap_type": "indirect", "valence_top_at": "X", "conduction_bottom_at": "A", "least_direct_gap_eV": 2.78, "least_direct_gap_at": "near k = (0.32, 0.32, 0)", "sizes_of_the_largest_moments_within_atomic_spheres_μB": {"Ni": 0.85}}, "structure": {"cell": {"a": 4.53, "c": 9.17}, "sites": [["Li", "2a", 0, 0, 0], ["Zn", "2a", 0, 0, 0.3419], ["Ni", "2a", 0, 0, 0.6722], ["F", "4c", 0.1972, 0.1972, 0.5144], ["F", "4c", 0.1958, 0.1958, 0.8307], ["F", "4c", 0.2192, 0.2192, 0.1734]], "relaxed_in": "r²SCAN+U (U = 2.4 eV on Ni)", "starting_structure": "a calculated one from the Alexandria database"}, "ground_state": {"method": "r²SCAN+U", "program": "dft", "energy_above_hull_meV_per_atom": 17, "band_gap_eV": 0.68, "magnetic_order": "ferromagnetic", "kind_of_order_is_decided_in_this_method": false}, "notes_on_the_results": {"notes": ["Both edges belong to the majority spin.", "The remaining notes are on the crystal's structure and ground state.", "The magnetic order is undecided, since the lowest states are too close to rank with confidence."]}, "run_times": {"this_property": ["HSE06 single point with band energies (18 atoms, 75 k-points, bands at 7 k-points, spin-polarised): 2.2 min on 16 vCPUs (Intel Xeon)."]}}